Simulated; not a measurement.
{"formula": "CeO2", "space_group": "Fm-3m", "property": "a dopant's or impurity's charge states, levels and formation energy", "of": {"defect": "K on Ce's site"}, "series": ["Guests on Ce's site in CeO2 (Fm-3m)", "K on Ce's site in different crystals"], "results": {"r²SCAN": {"method": {"name": "r²SCAN supercell at one k-point, searched from several starting structures in PBEsol, corrected for its size, and set against HSE06's band edges, with the energies of the states that are stable or nearly so from a larger supercell of 117 atoms", "program": "VASP 6.6.1 for the supercells and the alignment of the band edges, and our DFT code for the host's permittivities, gap in HSE06 and competing phases, with our own scripts for the search, the relaxations and the size correction", "known_error": "As it's run here, against 16 measured levels of s and p elements on a site (12 in Si or Ge), this method was 0.09 eV off on average, or 7% of the gap (34% at worst), where guessing mid-gap is 31% off. That passed our mark. It gave no value for 2 more. The tests of the method as it's run here weren't blind: the calculation, and our rules for which values count, were refined after results on those cases had been seen, though nothing was fitted to them. Formation energies were checked only for 8 interstitial 3d metals in Si, and were 0.43 eV (16%) from measured ones on average, and mostly too low.", "formation_energies": "They are VASP's, all lowered by 0.04 eV, which is our DFT code's difference from it on single points at a charge of −3, each with its own elements. That is because VASP's PAW files here are lighter."}, "values": {"host_band_gap_in_HSE06_eV": 3.63, "stable_charges": [1, -1, -3], "further_charges_may_be_stable": true, "transition_levels": [{"charges": "+1/-1", "above_valence_band_eV": 1.09, "below_conduction_band_eV": 2.54}, {"charges": "-1/-3", "above_valence_band_eV": 1.18, "below_conduction_band_eV": 2.45}], "formation_energy_with_fermi_level_at_valence_band_top_eV": {"+1": 3.83, "0": 4.97, "-1": 6.01, "-2": 7.64, "-3": 8.36}, "formation_energy_with_fermi_level_in_mid_gap_eV": 2.92, "growth_for_these_energies": {"favours_the_defect": "most", "chemical_potentials_from_elements_at_0_K_eV": {"K": -1.8, "Ce": -8.97}, "in_equilibrium_with": ["O₂ gas at 1000 K and 1 bar", "solid K₂CeO₃ (structure by analogy)"]}}, "bader_charges": {"method": "Bader's partition of r²SCAN's density in our DFT code, on VASP's structures and spins, in units of e. They are usually much smaller than formal charges.", "by_the_cell's_charge": {"+1": {"guest": 0.84, "atom_that_it_replaces": 2.41, "nearest_neighbours": [{"element": "O", "count": 8, "mean_charge": -1.03, "in_the_perfect_crystal": -1.2}]}, "−1": {"guest": 0.82, "atom_that_it_replaces": 2.41, "nearest_neighbours": [{"element": "O", "count": 8, "mean_charge": -1.12, "in_the_perfect_crystal": -1.2}]}, "−3": {"guest": 0.8, "atom_that_it_replaces": 2.41, "nearest_neighbours": [{"element": "O", "count": 8, "mean_charge": -1.2, "in_the_perfect_crystal": -1.2}]}}}, "second_code": {"method": "Our DFT code repeated the stable states in r²SCAN as single points on VASP's structures and spins, with its own PAW files and its own energies of the elements. It then searched each for a lower electronic state, with the spin free and the atoms held. The structures, the band edges, any change in a larger supercell and any hydrogen-like estimate are taken from the first calculation, so those aren't checked.", "levels_above_valence_band": {"(+1/−1)": {"VASP_eV": 1.09, "dft_eV": 1.12, "difference_as_percent_of_the_gap": 0.8}, "(−1/−3)": {"VASP_eV": 1.18, "dft_eV": 1.17, "difference_as_percent_of_the_gap": -0.2}}, "formation_energy_from_the_elements_in_mid_gap": {"VASP_eV": 10.13, "dft_eV": 10.09, "difference_as_percent": -0.4}, "search_by_charge": {"+1": "It found no state more than 0.05 eV lower.", "−1": "It found no state more than 0.05 eV lower.", "−3": "It found no state more than 0.05 eV lower."}}}, "HSE06": {"method": {"name": "HSE06 supercell at one k-point, with the atoms relaxed from where r²SCAN left them after a search in PBEsol, and also from where the other hybrid did, and corrected for its size, with r²SCAN's changes of energy in a larger supercell of 117 atoms", "program": "Our DFT code, after the semilocal runs in VASP 6.6.1, with our own scripts for the search, the relaxations and the size correction", "known_error": "As it's run here, against 18 measured levels of s and p elements on a site (13 in Si or Ge), this method was 0.08 eV off on average, or 9% of the gap (36% at worst), and mostly too high, where guessing mid-gap is 32% off. That passed our mark. The tests of the method as it's run here weren't blind: the calculation, and our rules for which values count, were refined after results on those cases had been seen, though nothing was fitted to them."}, "values": {"host_band_gap_eV": 3.63, "stable_charges": [1, -1, -3], "transition_levels": [{"charges": "+1/-1", "above_valence_band_eV": 1.4, "below_conduction_band_eV": 2.23}, {"charges": "-1/-3", "above_valence_band_eV": 1.49, "below_conduction_band_eV": 2.14}], "further_charges_may_be_stable": true}}, "DD-RSH-CAM": {"method": {"name": "DD-RSH-CAM supercell at one k-point, with the atoms relaxed from where r²SCAN left them after a search in PBEsol, and also from where the other hybrid did, and corrected for its size, with r²SCAN's changes of energy in a larger supercell of 117 atoms", "program": "Our DFT code, after the semilocal runs in VASP 6.6.1, with our own scripts for the search, the relaxations and the size correction", "known_error": "As it's run here, against 16 measured levels of s and p elements on a site (13 in Si or Ge), this method was 0.10 eV off on average, or 10% of the gap (42% at worst), and mostly too high, where guessing mid-gap is 31% off. That passed our mark. It gave no value for 2 more. The tests of the method as it's run here weren't blind: the calculation, and our rules for which values count, were refined after results on those cases had been seen, though nothing was fitted to them."}, "values": {"host_band_gap_eV": 5.13, "stable_charges": [1, -1, -3], "transition_levels": [{"charges": "+1/-1", "above_valence_band_eV": 1.82, "below_conduction_band_eV": 3.31}, {"charges": "-1/-3", "above_valence_band_eV": 1.93, "below_conduction_band_eV": 3.21}], "further_charges_may_be_stable": true}}}, "formation_energy_from_the_elements_in_mid_gap": {"about": "The guest comes from its element at 0 K, and any atom that it replaces returns to its own, so no compound limits their chemical potentials. The Fermi level is in the middle of HSE06's gap, and each method has its own lowest charge there. The elements have r²SCAN's structures and magnetic orders in each method, but for weak moments and moves worth under 0.05 eV, and any change that r²SCAN found in a larger supercell is added in each. Unless it's noted otherwise, the r²SCAN and rev-vdW-DF2 values are VASP's, shifted by our DFT code's difference from it on single points in r²SCAN. The HSE06 value comes from the same code and supercells as its levels, with no dispersion forces. The rev-vdW-DF2 value comes from single points in VASP on r²SCAN's structures and spins, at each charge within 0.5 eV of the lowest in r²SCAN. HSE06's and rev-vdW-DF2's formation energies haven't been checked against measurements. HSE06's value rests on elemental Ce, and a hybrid is poorly suited to a metal with partly filled d bands.", "r²SCAN": {"program": "VASP, shifted towards our DFT code", "charge": -3, "energy_eV": 10.09}, "HSE06": {"program": "our DFT code", "charge": -3, "energy_eV": 10.94, "by_charge_with_fermi_level_at_valence_band_top_eV": {"+1": 10.6, "−1": 13.39, "−3": 16.38}}, "rev-vdW-DF2": {"program": "VASP, shifted towards our DFT code", "charge": -3, "energy_eV": 9.26}, "agreement": {"on_the_sign": "they agree", "spread_eV": 1.68, "spread_as_percent_of_the_mean_size": 17}}, "explaining_quantities": {"about": "These are for the first supercell, and the charges that came out stable, except those whose energy is only an estimate. Each functional relaxes from the last one's structure, and stops once it's predicted to gain under 8 meV more (16 in r²SCAN, after its first step), so distances may be a few hundredths of an Å off its own minimum, or still the last one's. One k-point can split bonds that should be equal, by as much as 6% for a soft centre in a narrow gap, and so a splitting of that size doesn't show a real distortion. A guest's move off its site may be false too. Orbitals are Kohn–Sham ones at the supercell's one k-point, which misses the band edges, and count from that functional's own valence-band top with no correction for the cell's charge, so they aren't transition levels. The nearest atoms needn't all be bonded.", "host_band_edges_on_r²SCAN's_structure_with_the_mean_potentials_aligned": {"r²SCAN": {"valence_band_top_eV": 0.0, "conduction_band_bottom_eV": 2.16}, "HSE06": {"valence_band_top_eV": -0.56, "conduction_band_bottom_eV": 3.07}}, "host_static_permittivity_in_r²SCAN_principal_values": [28.2, 28.2, 28.2], "r²SCAN": {"moments_and_shares": "within VASP's atomic spheres", "nearest_atoms_of_the_replaced_atom_Å": {"O": [2.35, 2.35, 2.35, 2.35, 2.35, 2.35, 2.35, 2.35]}, "by_charge": {"+1": {"nearest_atoms_Å": {"O": [2.57, 2.58, 2.59, 2.62, 2.62, 2.65, 2.65]}, "guest_off_its_site_Å": 0.2, "largest_move_of_a_host_atom_Å": 1.15, "the_cell's_moment_μB": 0, "highest_filled_orbital": {"eV": 0.24, "percent_on_the_guest": 0}, "lowest_empty_orbital": {"eV": 2.25, "percent_on_the_guest": 0}}, "-1": {"nearest_atoms_Å": {"O": [2.52, 2.54, 2.58, 2.59, 2.84]}, "guest_off_its_site_Å": 0.09, "largest_move_of_a_host_atom_Å": 0.87, "the_cell's_moment_μB": 0, "highest_filled_orbital": {"eV": 0.08, "percent_on_the_guest": 0}, "lowest_empty_orbital": {"eV": 2.25, "percent_on_the_guest": 0}}, "-3": {"guest_off_its_site_Å": 0.0, "largest_move_of_a_host_atom_Å": 0.21, "the_cell's_moment_μB": 0, "highest_filled_orbital": {"eV": -0.12, "percent_on_the_guest": 0}, "lowest_empty_orbital": {"eV": 2.26, "percent_on_the_guest": 0}}}}, "HSE06": {"moments_and_shares": "Hirshfeld's and Voronoi's, in our DFT code", "nearest_atoms_of_the_replaced_atom_Å": {"O": [2.35, 2.35, 2.35, 2.35, 2.35, 2.35, 2.35, 2.35]}, "by_charge": {"+1": {"nearest_atoms_Å": {"O": [2.62, 2.63, 2.63, 2.64, 2.64, 2.69, 2.7]}, "guest_off_its_site_Å": 0.18, "largest_move_of_a_host_atom_Å": 1.13, "the_cell's_moment_μB": 0, "highest_filled_orbital": {"eV": 0.2, "percent_on_the_guest": 0}, "lowest_empty_orbital": {"eV": 3.79, "percent_on_the_guest": 0}}, "-1": {"nearest_atoms_Å": {"O": [2.57, 2.61, 2.61, 2.63, 2.82]}, "guest_off_its_site_Å": 0.09, "largest_move_of_a_host_atom_Å": 0.93, "the_cell's_moment_μB": 0, "highest_filled_orbital": {"eV": 0.08, "percent_on_the_guest": 0}, "lowest_empty_orbital": {"eV": 3.76, "percent_on_the_guest": 0}}, "-3": {"nearest_atoms_Å": {"O": [2.58, 2.58, 2.58, 2.58, 2.58, 2.58, 2.58, 2.58]}, "guest_off_its_site_Å": 0.0, "largest_move_of_a_host_atom_Å": 0.23, "the_cell's_moment_μB": 0, "highest_filled_orbital": {"eV": -0.17, "percent_on_the_guest": 0}, "lowest_empty_orbital": {"eV": 3.72, "percent_on_the_guest": 0}}}}, "DD-RSH-CAM": {"moments_and_shares": "Hirshfeld's and Voronoi's, in our DFT code", "nearest_atoms_of_the_replaced_atom_Å": {"O": [2.35, 2.35, 2.35, 2.35, 2.35, 2.35, 2.35, 2.35]}, "by_charge": {"+1": {"nearest_atoms_Å": {"O": [2.63, 2.63, 2.64, 2.64, 2.64, 2.64, 2.72, 2.72]}, "guest_off_its_site_Å": 0.18, "largest_move_of_a_host_atom_Å": 1.15, "the_cell's_moment_μB": 0, "highest_filled_orbital": {"eV": 0.16, "percent_on_the_guest": 0}, "lowest_empty_orbital": {"eV": 5.29, "percent_on_the_guest": 0}}, "-1": {"nearest_atoms_Å": {"O": [2.58, 2.62, 2.63, 2.65, 2.78]}, "guest_off_its_site_Å": 0.09, "largest_move_of_a_host_atom_Å": 1.19, "the_cell's_moment_μB": 0, "highest_filled_orbital": {"eV": -0.05, "percent_on_the_guest": 0}, "lowest_empty_orbital": {"eV": 5.23, "percent_on_the_guest": 0}}, "-3": {"nearest_atoms_Å": {"O": [2.59, 2.59, 2.59, 2.59, 2.59, 2.59, 2.59, 2.59]}, "guest_off_its_site_Å": 0.0, "largest_move_of_a_host_atom_Å": 0.24, "the_cell's_moment_μB": 0, "highest_filled_orbital": {"eV": -0.15, "percent_on_the_guest": 0}, "lowest_empty_orbital": {"eV": 5.14, "percent_on_the_guest": 0}}}}}, "structure": {"host": {"relaxed_in": "r²SCAN", "relaxed_by": "our DFT code", "cell": {"a": 5.438}, "sites": [["Ce", "4a", 0, 0, 0], ["O", "8c", 0.25, 0.25, 0.25]], "starting_structure": "a measured one from the Crystallography Open Database"}, "defect_in_r²SCAN": {"supercell_vectors_Å": [[-2.719, 5.438, 8.156], [8.156, 5.438, 2.719], [-8.156, 5.438, -2.719]], "the_16_nearest_atoms_from_the_guest_by_charge_Å": {"+1": [["O", 1.44, 1.48, -1.52], ["O", -1.49, -1.45, -1.51], ["O", -1.54, 1.63, 1.28], ["O", 1.59, -1.61, 1.27], ["O", 1.48, -1.43, -1.63], ["O", -1.43, 1.43, -1.67], ["O", 1.01, 1.05, 2.21], ["O", -1.11, -1.07, 2.16], ["Ce", -2.68, 2.71, -0.24], ["Ce", -0.02, -2.6, -2.82], ["Ce", 2.88, -0.21, 2.53], ["Ce", 0.2, -2.89, 2.54], ["Ce", -2.88, 0.29, 2.55], ["Ce", 2.74, -2.73, -0.25], ["Ce", -0.21, 2.96, 2.55], ["Ce", 2.7, 0.04, -2.84]], "-1": [["O", 1.47, 1.48, -1.42], ["O", -1.53, -1.45, 1.41], ["O", 1.52, -1.52, 1.38], ["O", -1.51, 1.52, 1.4], ["O", -1.48, 1.43, -1.56], ["O", 1.46, -1.47, -1.54], ["O", -1.52, -1.46, -1.53], ["O", 1.31, 1.34, 2.15], ["Ce", -0.03, -2.7, 2.63], ["Ce", -2.7, 2.63, -0.13], ["Ce", -2.73, 0.01, 2.62], ["Ce", 2.67, 0.03, -2.74], ["Ce", 2.68, -2.74, -0.13], ["Ce", -0.06, -2.68, -2.75], ["Ce", -2.75, -2.7, -0.08], ["Ce", -0.01, 2.7, -2.76]], "-3": [["O", 1.48, 1.47, 1.49], ["O", 1.48, 1.47, -1.48], ["O", -1.49, -1.47, 1.48], ["O", 1.48, -1.47, -1.48], ["O", -1.48, 1.47, -1.48], ["O", 1.48, -1.47, 1.49], ["O", -1.48, -1.47, -1.49], ["O", -1.49, 1.47, 1.48], ["Ce", 2.7, 2.7, 0.01], ["Ce", -0.01, 2.7, 2.71], ["Ce", 2.7, 0.0, -2.7], ["Ce", -0.01, -2.7, 2.71], ["Ce", 0.01, 2.7, -2.71], ["Ce", 2.71, -2.7, 0.01], ["Ce", -2.71, 2.7, -0.01], ["Ce", -2.71, -2.7, -0.01]]}}}, "notes": {"on all the methods": ["Charges from +1 to −3 were calculated, in a supercell of 60 atoms whose images lie 10.2 Å apart. There, at one mean-value k-point, away from Γ, VASP relaxed 84 defect structures with PBEsol, and then, with r²SCAN, the best at each charge that the defect held. A relaxation stops, often at its first step in the second functional, once it is predicted to gain under 4 meV more in the first or 8 meV in the second (16 after its first step), and that gain is counted. One that runs out of steps may have up to 50 meV left. The size correction (after Kumagai and Oba) uses a static permittivity of 28. Of the structures in PBEsol, 44 began from random distortions, at charges of +1, 0, −1, −2 and −3, and 16 of these came to no usable end. Where PBEsol left other forms near the best there, the lowest few were relaxed in r²SCAN too. Next, seven in PBEsol began from the best structure of a nearby charge. Last, at +1 and −1, eight in PBEsol began with two of the host's O atoms joined, which led to a lower state at a charge of +1 and −1. That stage, with its finds carried to nearby charges, lowered the first supercell's own state by 0.99 eV at +1 and 0.33 eV at −1.", "Much of the conduction-band bottom lies on Ce, whose 4f levels r²SCAN misplaces, so the defect's levels are less sure than usual.", "This K has no valence electron left to give once the defect's charge is −3, so at −1 and +1 the further holes are on the host's atoms.", "Only the nearest neighbours are listed, so longer bonds may be left out.", "Every value leaves out spin–orbit coupling, which in r²SCAN narrows the host's gap by 0.07 eV (3%).", "The host was relaxed with its symmetry kept. On a coarser k-mesh that both codes took, VASP's gap with the supercell's PAW files differs from our DFT code's in HSE06 by −0.149 eV (−4.1%), and in DD-RSH-CAM by −0.248 eV (−4.8%). The conduction-band bottom is set by our DFT code's gap, so depths below it from VASP's cells would change by as much against VASP's own.", "DD-RSH-CAM's share of exact exchange comes from the electronic permittivity in r²SCAN, and wasn't made self-consistent. Fitted to the screening in the random-phase approximation on r²SCAN's bands, its inverse range is 1.46 Å⁻¹.", "The search can still miss a lower structure. In 91 settled defects of a random sample, twelve further random starting structures at each charge that they held lowered the least energy at some Fermi level by over 0.1 eV in 11, in r²SCAN's first supercell. The median of those falls was 0.4 eV (17% of the gap), and the largest 1.9 eV. Counting unstable charges too, 27 of 424 states fell by over 0.1 eV. This record's values include no such further random structures.", "At a charge of −1, the search's last stage replaced its earlier state, for a gain of under 0.5 eV. That earlier state could still be the lower in a larger supercell or a hybrid.", "To scale any error here, 0.1 eV is 2.8% of this crystal's gap in HSE06. The tests and other runs of ours that the methods' notes cite mostly used earlier builds of the programs."], "on r²SCAN": ["Aligned by the mean electrostatic potential, HSE06's valence-band top lies 0.56 eV below r²SCAN's, and its conduction-band bottom 0.91 eV above r²SCAN's, whose gap is 2.16 eV with the supercell's settings. Unless it is said below, a deep level stays put while those edges move, so its depth changes by that edge's shift.", "With r²SCAN, VASP also relaxed the states that are stable or nearly so in a larger supercell, of 117 atoms whose images lie 12.8 Å apart, and corrected them likewise. That changed their energies by +0.11 eV at +1, −0.02 eV at 0, +0.04 eV at −1 and +0.12 eV at −3. One more state was run in that cell, but at a charge of −2, a carrier that was held in the first cell didn't stay localised there by our test, which can be too strict, so its energy is less sure. The results include those changes, while the structures and the relaxation that follows a capture are the first cell's. Any other charge takes the change of the nearest one that was repeated. Counting from the valence-band top, the first cell alone gave (+1/−1) at 1.12 eV; (−1/−3) at 1.14 eV. A still larger cell might move the formation energy by up to as much again, either way.", "The level (+1/−1) takes more than one electron at once, but there the charge 0 lies 0.05 eV higher, so near that a negative U isn't shown. The level (−1/−3) takes more than one electron at once (negative U), and there the charge −2 lies 0.46 eV higher.", "At a charge of −1, it has 8 O at 2.52 to 2.84 Å, where Ce had 8 O at 2.35 Å, and one O atom has moved 0.9 Å away from the defect's site, and two O have formed a bond of 1.50 Å.", "The following capture's numbers are only for information, and aren't settled, since a carrier didn't stay localised in the larger supercell. At a charge of −1 the defect can capture an electron from the conduction-band bottom, which frees 1.99 eV. Its luminescence isn't settled, since with the atoms held the charge of −2 didn't stay on the defect, so these numbers are only for information. The atoms then move, by 7.0 amu^½ Å in mass-weighted distance, and give 1.43 eV to phonons, so the emission peaks at 0.57 eV. By the forces that set off that motion, the phonons' mean energy is 7 meV, and so the Huang–Rhys factor is 204. That makes the band 0.24 eV wide at half its height in the cold, and 0.64 eV at 300 K. The two states' parabolas cross 0.06 eV up, which is the classical barrier to capture without light. Any error in HSE06's gap passes into these energies. This capture is at the level (−1/−2), 1.64 eV above the valence-band top and 1.99 eV below the conduction-band bottom. That isn't among the levels above, since the state at a charge of −2 misses being stable by 0.46 eV where it comes nearest. In that state, with one unpaired electron and 60% of the atoms' spin on eight O, it has 8 O at 2.55 Å, where Ce had 8 O at 2.35 Å.", "O₂ is taken as no richer than at 1000 K and 1 bar, and all else is at 0 K. With the Fermi level less than 0.84 eV below the conduction-band bottom its energy is below zero, so it would form until it had pushed the Fermi level back.", "HSE06 often makes so wide a gap too narrow, by a few tenths of an eV or, in the widest, by over 2 eV, so levels may lie further from one edge or both than is given, and one just inside the true gap may be missed. The edges' error also passes into the formation energies of charged states, and of those with a shallow or localised carrier.", "The chemical potentials rest on energies at 0 K in r²SCAN, by our DFT code, of the elements, the host and any competing phases, each relaxed within its symmetry and searched for lower magnetic states in small cells. Those phases were picked from lists of known and predicted crystals by earlier calculations and learned potentials' estimates, so one may have been missed. Unmeasured cells that seem to be only the host with a little of the guest weren't counted.", "The potentials depend on a compound of which our lists have no measured structure. If it isn't really so stable, the defect would usually cost less.", "Between the charges +1 and −1 this K's Bader charge changes by only 0.02 e, so the carriers that make that difference probably lie mostly on the host's atoms.", "Between the charges −1 and −3 this K's Bader charge changes by only 0.02 e, so the carriers that make that difference probably lie mostly on the host's atoms."], "on HSE06": ["Our DFT code then relaxed the perfect cell and seven of the defect's structures in HSE06, on the same lattice. The perfect cell's atoms hardly moved. The valence-band top is the perfect cell's highest level, moved by HSE06's step from its k-point to the true top, and the gap of 3.6 eV is HSE06's by our DFT code.", "At each structure's end our DFT code searched for a lower electronic state, with the net spin free. The atoms were held in that search, so it can miss a state that is lower only once they have moved. For the states that count it found none more than 0.03 eV lower.", "At a charge of −1 the defect was also relaxed from the structure and spin that it has in DD-RSH-CAM, which gave no clearly lower state that it holds tightly.", "With r²SCAN, VASP also relaxed the states that are stable or nearly so in a larger supercell, of 117 atoms whose images lie 12.8 Å apart, and corrected them likewise. That changed their energies by +0.11 eV at +1, −0.02 eV at 0, +0.04 eV at −1 and +0.12 eV at −3. One more state was run in that cell, but at a charge of −2, a carrier that was held in the first cell didn't stay localised there by our test, which can be too strict, so its energy is less sure. HSE06 wasn't run in that cell, and its energies at those charges are given the same changes. Any other charge takes the change of the nearest one that was repeated.", "As the Fermi level rises through the gap, the defect's charge goes from +1 to −1, then −3. (+1/−1) lies 1.40 eV above the valence-band top and 2.23 eV below the conduction-band bottom. It takes more than one electron at once (negative U), and there the charge 0 lies 0.31 eV higher. (−1/−3) lies 1.49 eV above the valence-band top and 2.14 eV below the conduction-band bottom. It takes more than one electron at once (negative U), and there the charge −2 lies 0.64 eV higher.", "Counting from the valence-band top, the study from r²SCAN's energies, in the same gap, has (+1/−1) at 1.09 eV; (−1/−3) at 1.18 eV.", "At a charge of −3, it has 8 O at 2.58 Å, where Ce had 8 O at 2.35 Å. At a charge of +1, it has 8 O at 2.60 to 2.70 Å, where Ce had 8 O at 2.35 Å, and 2 O atoms have moved 1.1 Å off their sites, and two O have formed a bond of 1.44 Å.", "The defect's own relaxation in HSE06 gained 0.13 eV at +1, 0.11 eV at 0, 0.11 eV at −1, 0.08 eV at −2 and 0.03 eV at −3.", "The following capture's numbers are only for information, and aren't settled, since one of its two states isn't counted as stable. At a charge of +1 the defect can capture an electron from the conduction-band bottom, which frees 1.92 eV. Its luminescence isn't settled, since in one parabola the forces would account for under half of the relaxation within the cell (as where a bond forms or breaks, or more rarely where one k-point sets the two states' unlike orientations apart in energy), so these numbers are only for information. The atoms then move, by 12.5 amu^½ Å in mass-weighted distance, and give 1.42 eV to phonons, so the emission peaks at 0.50 eV. By the forces that set off that motion, the phonons' mean energy is 27 meV, and so the Huang–Rhys factor is 52. That makes the band 0.46 eV wide at half its height in the cold, and 0.67 eV at 300 K. The two states' parabolas cross 0.04 eV up, which is the classical barrier to capture without light. Any error in HSE06's gap passes into these energies. This capture is at the level (+1/0), 1.71 eV above the valence-band top and 1.92 eV below the conduction-band bottom. That isn't among the levels above, since the state at a charge of 0 misses being stable by 0.31 eV where it comes nearest. In that state, with one unpaired electron and 89% of the atoms' spin on two O, it has 8 O at 2.40 to 2.61 Å, where Ce had 8 O at 2.35 Å, and lies 0.4 Å off the site, and 2 O atoms have moved 0.7 Å off their sites, and two O have formed a bond of 1.31 Å.", "HSE06 often makes so wide a gap too narrow, by a few tenths of an eV or, in the widest, by over 2 eV, so levels may lie further from one edge or both than is given, and one just inside the true gap may be missed.", "The search didn't go past a charge of +1, at which two O are bonded to each other. Such a state can often take a further hole, so a higher charge may be stable."], "on DD-RSH-CAM": ["Our DFT code then relaxed the perfect cell and seven of the defect's structures in DD-RSH-CAM, on the same lattice. The perfect cell's atoms hardly moved. The valence-band top is the perfect cell's highest level, moved by DD-RSH-CAM's step from its k-point to the true top, and the gap of 5.1 eV is DD-RSH-CAM's by our DFT code. DD-RSH-CAM's share of exact exchange falls from 100% at short range to 15% at long range, which is the inverse of the crystal's electronic permittivity, and is half way between at 0.3 Å. Where a band edge is made of f levels, DD-RSH-CAM's gap can be far too wide. In our tests of CeO₂ and ThO₂, whose f shells are empty, it is 5.0 and 7.3 eV, where HSE06 gives 3.6 and 6.1.", "At each structure's end our DFT code searched for a lower electronic state, with the net spin free. The atoms were held in that search, so it can miss a state that is lower only once they have moved. For the states that count it found none more than 0.03 eV lower.", "At a charge of −1 the defect was also relaxed from the structure and spin that it has in HSE06, which gave no clearly lower state that it holds tightly.", "With r²SCAN, VASP also relaxed the states that are stable or nearly so in a larger supercell, of 117 atoms whose images lie 12.8 Å apart, and corrected them likewise. That changed their energies by +0.11 eV at +1, −0.02 eV at 0, +0.04 eV at −1 and +0.12 eV at −3. One more state was run in that cell, but at a charge of −2, a carrier that was held in the first cell didn't stay localised there by our test, which can be too strict, so its energy is less sure. DD-RSH-CAM wasn't run in that cell, and its energies at those charges are given the same changes. Any other charge takes the change of the nearest one that was repeated.", "As the Fermi level rises through the gap, the defect's charge goes from +1 to −1, then −3. (+1/−1) lies 1.82 eV above the valence-band top and 3.31 eV below the conduction-band bottom. It takes more than one electron at once (negative U), and there the charge 0 lies 0.39 eV higher. (−1/−3) lies 1.93 eV above the valence-band top and 3.21 eV below the conduction-band bottom. It takes more than one electron at once (negative U), and there the charge −2 lies 0.50 eV higher.", "Counting from the valence-band top, the study from r²SCAN's energies, in HSE06's gap of 3.6 eV, has (+1/−1) at 1.09 eV; (−1/−3) at 1.18 eV. That puts (+1/−1) 2.54 eV and (−1/−3) 2.45 eV below HSE06's conduction-band bottom.", "At a charge of −3, it has 8 O at 2.59 Å, where Ce had 8 O at 2.35 Å. At a charge of +1, it has 8 O at 2.63 to 2.72 Å, where Ce had 8 O at 2.35 Å, and 2 O atoms have moved 1.1 Å off their sites, and two O have formed a bond of 1.44 Å.", "The defect's own relaxation in DD-RSH-CAM gained 0.26 eV at +1, 0.22 eV at 0, 0.22 eV at −1, 0.77 eV at −2 and 0.05 eV at −3.", "The following capture's numbers are only for information, and aren't settled, since one of its two states isn't counted as stable. At a charge of +1 the defect can capture an electron from the conduction-band bottom, which frees 2.92 eV. Its luminescence isn't settled, since in one parabola the forces would account for under half of the relaxation within the cell (as where a bond forms or breaks, or more rarely where one k-point sets the two states' unlike orientations apart in energy), so these numbers are only for information. The atoms then move, by 12.6 amu^½ Å in mass-weighted distance, and give 1.45 eV to phonons, so the emission peaks at 1.47 eV. By the forces that set off that motion, the phonons' mean energy is 46 meV, and so the Huang–Rhys factor is 32. That makes the band 0.61 eV wide at half its height in the cold, and 0.72 eV at 300 K. The two states' parabolas cross 0.37 eV up, which is the classical barrier to capture without light. Any error in DD-RSH-CAM's gap passes into these energies. This capture is at the level (+1/0), 2.22 eV above the valence-band top and 2.92 eV below the conduction-band bottom. That isn't among the levels above, since the state at a charge of 0 misses being stable by 0.39 eV where it comes nearest. In that state, with one unpaired electron and 91% of the atoms' spin on two O, it has 8 O at 2.40 to 2.62 Å, where Ce had 8 O at 2.35 Å, and lies 0.4 Å off the site, and 2 O atoms have moved 0.7 Å off their sites, and two O have formed a bond of 1.30 Å.", "The search didn't go past a charge of +1, at which two O are bonded to each other. Such a state can often take a further hole, so a higher charge may be stable."]}, "run_times": ["HSE06 single point, with a search for lower states, in our DFT code, 2 runs (60 atoms): 368 to 1,813 s each on 8 vCPUs (AMD EPYC).", "HSE06 relaxation, with a search for lower states, in our DFT code, 9 runs (60 atoms): 157 to 8,652 s each on 8 vCPUs (AMD EPYC, Intel Xeon).", "HSE06 band edges of the host in our DFT code (3 atoms): 9 s on 16 vCPUs (AMD EPYC).", "DD-RSH-CAM single point, with a search for lower states, in our DFT code, 2 runs (60 atoms): 804 to 5,639 s each on 8 vCPUs (AMD EPYC, Intel Xeon).", "DD-RSH-CAM relaxation, with a search for lower states, in our DFT code, 9 runs (60 atoms): 226 to 3,397 s each on 8 vCPUs (AMD EPYC, Intel Xeon).", "DD-RSH-CAM band edges of the host in our DFT code (3 atoms): 10 s on 16 vCPUs (AMD EPYC).", "HSE06 single point of a reference in our DFT code, 2 runs (1 atoms): 16 to 25 s each on 8 vCPUs (AMD EPYC).", "r²SCAN single point, with a search for lower states, in our DFT code, 4 runs (60 atoms): 39 to 54 s each on 8 vCPUs (AMD EPYC).", "r²SCAN single point of a reference in our DFT code, 2 runs (1 atoms): 3 to 4 s each on 8 vCPUs (AMD EPYC)."]}